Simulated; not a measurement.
{"material": "amorphous Si₀.₆Zn₀.₄O₁.₆ on monolayer WSe₂", "family": "amorphous insulators on monolayer channels", "design": {"channel": "WSe2", "host": "Si", "guest": "Zn", "share": 0.4, "nitrogen": 0}, "what": "one periodic stack of amorphous Si₀.₆Zn₀.₄O₁.₆ and monolayer WSe₂, with two interfaces", "formula": "W12Zn22H8O92Se24Si33", "method": "A stack is periodic, with one perfect trigonal prismatic sheet of 12 formula units between the two faces of a film of the insulator. The film was melted and quenched alone by the learned potential PET-MAD, with every mass set to 25 u, and four hydrogens on each face, which extra anions balance (two H₂O in an oxide). Restraints kept it within 21 Å, the anions apart, and each hydrogen on an anion near its face. That potential, with D3's dispersion, laid the sheet on the film and set the stack's height. Then r²SCAN+rVV10 relaxed its atoms for up to about eight steps at Γ, and r²SCAN at one other k-point lined up the sheet and the film's middle by the potentials at their atoms. The insulator's edges are medians over 6 cells of the glass alone, which PET-MAD quenched and r²SCAN relaxed. They are from PBE0 with 1/ε∞ of exact exchange, in one snapshot of PET-MAD's zero-point and 300 K vibrations. The sheet is cut from the 2H crystal, as r²SCAN+rVV10 relaxes that. Its edges are the free sheet's in HSE06, each moved as spin–orbit coupling moves r²SCAN's. The code is our DFT code, but for the crystal, the spin–orbit shifts and the glass's ε∞, which are VASP's. VASP is version 6.6.1, in our patched build r9 for the channel, and its unpatched build for the permittivity. Stacks and cells of the glass are tested by their structures, with limits of our own, and those that fail are left out of the means. A stack fails if its film flew apart in the melt, if its film is polarised, if it holds a molecule of N₂, or if it partly crystallised. A cell of the glass fails for either of the last two reasons, and also counts as partly crystallised if neighbouring cations' bond-order vectors q₆ overlap by over 0.5 on average. One with a bond between two anions is also run in r²SCAN on 2×2×2 k-points, and fails unless it has a gap of at least 0.5 eV there. Any that fail several tests are counted under only one. The method's own check against measurements was made without these tests. A film counts as polarised if its ions' formal charges, such as −2 for O, add up to a dipole of over 15 e Å, or if its potential varies by over 1 eV with depth. That potential is r²SCAN's at the atoms, less the bulk glass's, averaged over each of six layers 3 Å deep, and without the part that the two surfaces share in the median of this design's films.", "check_against_measurements": {"summary": "This method failed its check, against 20 barriers for holes by photoemission on MoS₂ and WS₂ of one or more layers. A change of insulator was 1.31 eV off (root mean square), where 0.5 was allowed and predicting no change gives 1.28. The values were 1.0 eV off, and the worst, one each of TiO₂ and ZnO, 2.5 eV. Three changes of channel on silica were 0.95 eV off, against 0.57. Six conduction edges by internal photoemission were from 0.4 eV too low to 1.4 eV too high. These figures are from before hydrogen was tethered to the anions in the melt. The channel's gap, which the barrier for electrons subtracts, is unchecked, as are the density, the permittivity and the bonds.", "properties": {}}, "caveats": ["A stack has a gap if r²SCAN gives it over 0.3 eV at its one k-point. The others are averaged in, and the mean is unsound if they are the majority.", "By our own rule, a cell is partly crystallised if its cations' strongest Bragg peak is over half a perfect crystal's. Glassy ones have 0.15 to 0.4 of it, and some lie between.", "The hybrid's gaps of these glasses can miss those of real films by about 2 eV either way. Silica's is 9.9 eV against a measured 8.9 (Afanas'ev and Stesmans, 2000).", "The quick quench leaves defects in some films, such as molecules of water, or silicon with under four anions."], "caution": "Some of these results are doubtful; see the notes after them.", "against_photoemission": "This very pair wasn't compared. In the check's SiO₂ on multilayer WSe₂, the insulator's conduction edge over the channel's valence edge is 0.41 eV below one group's measured value. This design may miss by another amount.", "this_stack": {"electron_barrier_ev": 1.755, "hole_barrier_ev": 3.5, "r2scan_gap_at_one_k_point_ev": 2.245}, "mean_of_all_stacks": {"electron_barrier_ev": 1.449, "hole_barrier_ev": 3.807, "percent_with_a_gap": 100.0}, "stacks_in_the_mean": "11 of 16", "partly_crystallised": false, "strongest_bragg_peak_of_the_cations": 0.189, "closest_pair_across_without_hydrogen": {"atoms": "Se–Zn", "angstrom": 2.72}, "hydrogens_on_no_anion": 0, "oxygens_with_two_or_more_hydrogens": 0, "silicons_with_under_four_anions": 0, "quench_ps": 15.0, "structure_from_learned_potential": {"lattice_angstrom": [[11.424, 0.0, 0.0], [-5.712, 9.894, 0.0], [0.0, 0.0, 26.679]], "sites_fractional": [["W", 0.1685, 0.6954, 0.0692], ["Se", 0.8368, 0.362, 0.0072], ["Se", 0.834, 0.3611, 0.1309], ["W", 0.3341, 0.0275, 0.0684], ["Se", 0.003, 0.6953, 0.0064], ["Se", 0.0015, 0.6948, 0.1315], ["W", 0.1683, 0.1944, 0.0696], ["Se", 0.8361, 0.8619, 0.0063], ["Se", 0.8354, 0.8612, 0.1307], ["W", 0.3359, 0.5282, 0.0697], ["Se", 0.0026, 0.1957, 0.0074], ["Se", 0.001, 0.1935, 0.132], ["W", 0.5019, 0.8617, 0.0683], ["Se", 0.1683, 0.5277, 0.008], ["Se", 0.1694, 0.5289, 0.132], ["W", 0.5015, 0.3616, 0.0688], ["Se", 0.168, 0.029, 0.0065], ["Se", 0.1687, 0.0273, 0.1315], ["W", 0.6693, 0.6946, 0.0685], ["Se", 0.3343, 0.3616, 0.0073], ["Se", 0.3353, 0.3609, 0.1316], ["W", 0.8355, 0.0285, 0.0688], ["Se", 0.5016, 0.6937, 0.0065], ["Se", 0.5039, 0.6962, 0.1311], ["W", 0.668, 0.1951, 0.068], ["Se", 0.3344, 0.8606, 0.0061], ["Se", 0.3362, 0.8621, 0.1309], ["W", 0.8361, 0.529, 0.0687], ["Se", 0.5001, 0.195, 0.0057], ["Se", 0.5013, 0.1944, 0.1305], ["W", 0.0027, 0.8614, 0.0688], ["Se", 0.6689, 0.5275, 0.0062], ["Se", 0.6693, 0.5283, 0.1306], ["W", 0.0023, 0.361, 0.0699], ["Se", 0.6692, 0.0284, 0.006], ["Se", 0.6677, 0.0295, 0.1298], ["Si", 0.6016, 0.4691, 0.7487], ["O", 0.3115, 0.3024, 0.8916], ["Zn", 0.3986, 0.0215, 0.3063], ["Si", 0.7, 0.2476, 0.2949], ["O", 0.3504, 0.3727, 0.3801], ["Si", 0.8912, 0.6954, 0.7114], ["O", 0.1638, 0.2789, 0.4501], ["O", 0.6032, 0.6765, 0.6215], ["Si", 0.2878, 0.865, 0.5495], ["Si", 0.0839, 0.5843, 0.7121], ["O", 0.1662, 0.8871, 0.529], ["Zn", 0.8494, 0.8736, 0.497], ["O", 0.4991, 0.143, 0.6509], ["O", 0.8964, 0.5203, 0.8984], ["O", 0.5545, 0.521, 0.3214], ["O", 0.6391, 0.0862, 0.4637], ["Si", 0.3725, 0.3126, 0.5435], ["O", 0.3121, 0.9745, 0.7059], ["O", 0.2622, 0.0227, 0.7975], ["Si", 0.6719, 0.9834, 0.793], ["O", 0.6583, 0.0768, 0.565], ["O", 0.4587, 0.6853, 0.7284], ["O", 0.8442, 0.714, 0.4692], ["Si", 0.1385, 0.1943, 0.6743], ["O", 0.8211, 0.3877, 0.3183], ["O", 0.753, 0.0785, 0.3815], ["O", 0.2236, 0.3534, 0.653], ["O", 0.6083, 0.8221, 0.8027], ["O", 0.765, 0.1536, 0.2791], ["Si", 0.4403, 0.7677, 0.3], ["O", 0.8076, 0.4524, 0.4851], ["O", 0.787, 0.3169, 0.6034], ["O", 0.5469, 0.846, 0.4243], ["O", 0.308, 0.905, 0.6085], ["O", 0.7588, 0.5741, 0.5924], ["Si", 0.9054, 0.1927, 0.86], ["Si", 0.8545, 0.1486, 0.7057], ["Si", 0.1627, 0.9903, 0.3922], ["O", 0.1023, 0.318, 0.3592], ["O", 0.0311, 0.6577, 0.448], ["O", 0.6627, 0.3021, 0.2412], ["Si", 0.5754, 0.0877, 0.5167], ["Zn", 0.4257, 0.2241, 0.7032], ["O", 0.7964, 0.9774, 0.4636], ["O", 0.082, 0.4695, 0.6767], ["O", 0.7609, 0.0222, 0.742], ["O", 0.2503, 0.7091, 0.5404], ["Zn", 0.9259, 0.1536, 0.3575], ["Zn", 0.9525, 0.0196, 0.5866], ["O", 0.2402, 0.706, 0.7167], ["Zn", 0.3255, 0.4517, 0.4767], ["Si", 0.1933, 0.2692, 0.3917], ["O", 0.5197, 0.4256, 0.6961], ["O", 0.0764, 0.588, 0.338], ["O", 0.289, 0.8337, 0.834], ["O", 0.13, 0.4682, 0.5843], ["O", 0.0433, 0.0321, 0.5146], ["Zn", 0.2536, 0.6652, 0.8505], ["O", 0.1829, 0.5041, 0.8856], ["O", 0.3506, 0.1172, 0.2522], ["O", 0.9985, 0.6031, 0.5662], ["O", 0.2458, 0.9484, 0.3543], ["O", 0.9846, 0.2918, 0.8124], ["Zn", 0.0707, 0.2288, 0.5164], ["Si", 0.5581, 0.591, 0.2677], ["O", 0.5031, 0.4687, 0.2277], ["Si", 0.2711, 0.964, 0.8512], ["Si", 0.5046, 0.6688, 0.7842], ["O", 0.8641, 0.9966, 0.3066], ["O", 0.2351, 0.1717, 0.7132], ["Si", 0.9191, 0.4996, 0.3576], ["Zn", 0.3195, 0.4503, 0.8656], ["Si", 0.3808, 0.7265, 0.6886], ["O", 0.5624, 0.5649, 0.783], ["O", 0.0028, 0.1489, 0.8881], ["Zn", 0.5873, 0.2711, 0.5948], ["O", 0.225, 0.0323, 0.4478], ["O", 0.5484, 0.3168, 0.7707], ["Si", 0.7931, 0.3708, 0.8758], ["O", 0.034, 0.5212, 0.7675], ["Si", 0.7328, 0.9968, 0.2819], ["Si", 0.9195, 0.3651, 0.7796], ["O", 0.4647, 0.8842, 0.6732], ["Zn", 0.179, 0.5161, 0.377], ["O", 0.9364, 0.4204, 0.4065], ["O", 0.0109, 0.8583, 0.3971], ["O", 0.4117, 0.0826, 0.8752], ["Si", 0.4544, 0.6917, 0.4084], ["O", 0.8326, 0.8318, 0.5714], ["O", 0.9732, 0.6173, 0.6853], ["Zn", 0.444, 0.2588, 0.8977], ["O", 0.4596, 0.343, 0.595], ["O", 0.5608, 0.1747, 0.3228], ["Zn", 0.3677, 0.9316, 0.7675], ["O", 0.5743, 0.2281, 0.5228], ["O", 0.8047, 0.3687, 0.8141], ["O", 0.9245, 0.1797, 0.5657], ["Zn", 0.6046, 0.3604, 0.4689], ["O", 0.5884, 0.8982, 0.3091], ["Zn", 0.4945, 0.4958, 0.635], ["O", 0.3042, 0.1508, 0.5349], ["Zn", 0.8478, 0.6104, 0.5278], ["O", 0.4663, 0.404, 0.4968], ["Si", 0.5161, 0.475, 0.3794], ["O", 0.3395, 0.8251, 0.2853], ["Zn", 0.5533, 0.1923, 0.8189], ["Si", 0.798, 0.18, 0.5943], ["Zn", 0.4807, 0.3016, 0.2416], ["O", 0.3114, 0.5867, 0.437], ["Si", 0.1818, 0.0265, 0.5064], ["O", 0.7714, 0.0592, 0.8402], ["Si", 0.3993, 0.981, 0.6569], ["O", 0.6352, 0.3159, 0.8834], ["O", 0.595, 0.4084, 0.4026], ["O", 0.8519, 0.2739, 0.8958], ["O", 0.4248, 0.9574, 0.5195], ["O", 0.3319, 0.6168, 0.6437], ["Si", 0.1103, 0.5679, 0.5468], ["O", 0.2555, 0.3547, 0.5439], ["O", 0.0407, 0.8367, 0.2799], ["O", 0.0556, 0.4736, 0.496], ["O", 0.868, 0.6047, 0.3749], ["O", 0.5415, 0.615, 0.4078], ["Si", 0.9343, 0.7105, 0.4228], ["O", 0.0089, 0.1803, 0.7061], ["O", 0.5585, 0.031, 0.7896], ["Zn", 0.1562, 0.7734, 0.3149], ["Si", 0.7543, 0.71, 0.6123], ["O", 0.3764, 0.6028, 0.8223], ["Si", 0.1932, 0.4718, 0.6379], ["O", 0.4566, 0.6582, 0.2658], ["O", 0.381, 0.685, 0.3535], ["O", 0.7185, 0.9422, 0.2243], ["O", 0.141, 0.9059, 0.8888], ["O", 0.7099, 0.7128, 0.2566], ["Zn", 0.1501, 0.9835, 0.7373], ["O", 0.8423, 0.7497, 0.6648], ["Si", 0.9507, 0.493, 0.4607], ["O", 0.9965, 0.8124, 0.746], ["O", 0.0942, 0.0872, 0.6308], ["Zn", 0.8728, 0.8346, 0.2881], ["O", 0.7647, 0.5665, 0.7394], ["O", 0.8516, 0.2805, 0.7292], ["O", 0.1443, 0.1157, 0.3717], ["Zn", 0.8775, 0.5053, 0.6207], ["Si", 0.6889, 0.9957, 0.4322], ["O", 0.794, 0.1162, 0.6498], ["H", 0.3061, 0.0734, 0.2213], ["H", 0.7358, 0.3625, 0.2195], ["H", 0.7026, 0.8495, 0.2251], ["H", 0.1073, 0.9315, 0.2764], ["H", 0.1439, 0.4953, 0.9184], ["H", 0.8882, 0.5953, 0.8863], ["H", 0.101, 0.2051, 0.8885], ["H", 0.1028, 0.9633, 0.8941]]}, "structure_after_r2scan": {"lattice_angstrom": [[11.424, 0.0, 0.0], [-5.712, 9.894, 0.0], [0.0, 0.0, 26.679]], "sites_fractional": [["W", 0.1561, 0.7534, 0.0665], ["Se", 0.8234, 0.4186, 0.0047], ["Se", 0.8224, 0.4198, 0.129], ["W", 0.3214, 0.0851, 0.0659], ["Se", 0.9897, 0.7517, 0.0031], ["Se", 0.9891, 0.7535, 0.1288], ["W", 0.1577, 0.254, 0.0663], ["Se", 0.8238, 0.9205, 0.0029], ["Se", 0.8257, 0.9202, 0.1273], ["W", 0.3231, 0.5867, 0.0669], ["Se", 0.9914, 0.255, 0.0042], ["Se", 0.9901, 0.2521, 0.1293], ["W", 0.4909, 0.921, 0.0663], ["Se", 0.1559, 0.5864, 0.0047], ["Se", 0.1569, 0.5874, 0.1296], ["W", 0.4896, 0.4224, 0.0661], ["Se", 0.1571, 0.0877, 0.003], ["Se", 0.1559, 0.0857, 0.1286], ["W", 0.6573, 0.7531, 0.0656], ["Se", 0.3228, 0.4218, 0.0036], ["Se", 0.3234, 0.4204, 0.1294], ["W", 0.8233, 0.087, 0.0659], ["Se", 0.4891, 0.7532, 0.0036], ["Se", 0.4913, 0.754, 0.1288], ["W", 0.6569, 0.2515, 0.0664], ["Se", 0.3231, 0.919, 0.0036], ["Se", 0.3234, 0.9201, 0.129], ["W", 0.8225, 0.5866, 0.0661], ["Se", 0.4895, 0.2536, 0.0043], ["Se", 0.489, 0.2537, 0.128], ["W", 0.991, 0.9197, 0.0652], ["Se", 0.6566, 0.5865, 0.0028], ["Se", 0.6568, 0.5877, 0.1287], ["W", 0.9903, 0.4197, 0.0672], ["Se", 0.6566, 0.0863, 0.003], ["Se", 0.6576, 0.0862, 0.1292], ["Si", 0.6063, 0.4589, 0.7492], ["O", 0.3219, 0.2957, 0.8962], ["Zn", 0.4004, 0.0072, 0.3085], ["Si", 0.699, 0.2321, 0.2963], ["O", 0.3503, 0.3556, 0.381], ["Si", 0.8964, 0.6821, 0.7121], ["O", 0.1615, 0.2643, 0.45], ["O", 0.6075, 0.6627, 0.6223], ["Si", 0.2898, 0.8519, 0.5505], ["Si", 0.0863, 0.5696, 0.7128], ["O", 0.1677, 0.8727, 0.5296], ["Zn", 0.8492, 0.8534, 0.4979], ["O", 0.5006, 0.1288, 0.6521], ["O", 0.9193, 0.5194, 0.8919], ["O", 0.5505, 0.5041, 0.3206], ["O", 0.6373, 0.0716, 0.4626], ["Si", 0.374, 0.2975, 0.5438], ["O", 0.3152, 0.9586, 0.7076], ["O", 0.2704, 0.0148, 0.799], ["Si", 0.6796, 0.9745, 0.795], ["O", 0.6617, 0.0638, 0.5647], ["O", 0.4624, 0.6771, 0.7317], ["O", 0.8429, 0.6944, 0.47], ["Si", 0.1415, 0.1791, 0.6744], ["O", 0.8217, 0.3731, 0.3186], ["O", 0.7653, 0.0529, 0.3851], ["O", 0.227, 0.3384, 0.6535], ["O", 0.6149, 0.8134, 0.8056], ["O", 0.7648, 0.138, 0.2816], ["Si", 0.4392, 0.7513, 0.3001], ["O", 0.8105, 0.4362, 0.4848], ["O", 0.7886, 0.3016, 0.6044], ["O", 0.5461, 0.8293, 0.4249], ["O", 0.3084, 0.8911, 0.6097], ["O", 0.7616, 0.5581, 0.5938], ["Si", 0.9135, 0.1854, 0.8617], ["Si", 0.8572, 0.1332, 0.7061], ["Si", 0.1617, 0.9743, 0.3927], ["O", 0.1028, 0.3015, 0.358], ["O", 0.0335, 0.6436, 0.4485], ["O", 0.6588, 0.282, 0.2424], ["Si", 0.578, 0.0744, 0.5165], ["Zn", 0.4295, 0.2127, 0.7045], ["O", 0.7821, 0.9557, 0.474], ["O", 0.0853, 0.4544, 0.6777], ["O", 0.7671, 0.0084, 0.7436], ["O", 0.2532, 0.6964, 0.5414], ["Zn", 0.9295, 0.1322, 0.3535], ["Zn", 0.9561, 0.0043, 0.5862], ["O", 0.2421, 0.6908, 0.7175], ["Zn", 0.3261, 0.4358, 0.4768], ["Si", 0.1923, 0.2536, 0.3917], ["O", 0.5223, 0.4142, 0.6969], ["O", 0.0775, 0.573, 0.3372], ["O", 0.3017, 0.8304, 0.837], ["O", 0.1357, 0.4565, 0.5854], ["O", 0.0444, 0.0166, 0.5141], ["Zn", 0.2675, 0.6619, 0.8532], ["O", 0.1923, 0.5003, 0.8879], ["O", 0.3547, 0.0955, 0.2511], ["O", 0.0009, 0.5877, 0.5671], ["O", 0.2435, 0.9319, 0.3545], ["O", 0.9906, 0.2812, 0.813], ["Zn", 0.0707, 0.2134, 0.5164], ["Si", 0.5529, 0.5725, 0.2665], ["O", 0.4973, 0.4489, 0.2272], ["Si", 0.284, 0.9616, 0.8535], ["Si", 0.5116, 0.66, 0.7869], ["O", 0.8628, 0.9798, 0.3016], ["O", 0.2377, 0.1564, 0.7134], ["Si", 0.9212, 0.4852, 0.3575], ["Zn", 0.3233, 0.4401, 0.8699], ["Si", 0.3837, 0.713, 0.6904], ["O", 0.5713, 0.5581, 0.7833], ["O", 0.0102, 0.1425, 0.8906], ["Zn", 0.5873, 0.2539, 0.5951], ["O", 0.2272, 0.0184, 0.4479], ["O", 0.5529, 0.3071, 0.7716], ["Si", 0.8042, 0.3663, 0.8763], ["O", 0.0325, 0.5066, 0.7679], ["Si", 0.7279, 0.9797, 0.2807], ["Si", 0.9212, 0.3496, 0.7799], ["O", 0.4671, 0.8698, 0.6735], ["Zn", 0.179, 0.4995, 0.3761], ["O", 0.9423, 0.408, 0.4065], ["O", 0.0099, 0.8437, 0.3991], ["O", 0.426, 0.0826, 0.8757], ["Si", 0.4535, 0.6756, 0.4084], ["O", 0.8381, 0.8157, 0.5724], ["O", 0.9772, 0.6038, 0.6853], ["Zn", 0.4578, 0.2554, 0.9035], ["O", 0.4613, 0.3284, 0.5954], ["O", 0.5631, 0.1576, 0.3264], ["Zn", 0.3792, 0.928, 0.7698], ["O", 0.578, 0.2154, 0.5228], ["O", 0.8027, 0.347, 0.8144], ["O", 0.9283, 0.1662, 0.5668], ["Zn", 0.6058, 0.3456, 0.4685], ["O", 0.5884, 0.8799, 0.3106], ["Zn", 0.4971, 0.4818, 0.6352], ["O", 0.306, 0.1358, 0.5352], ["Zn", 0.8481, 0.5911, 0.5288], ["O", 0.4678, 0.389, 0.4971], ["Si", 0.5159, 0.4596, 0.3787], ["O", 0.34, 0.8108, 0.2857], ["Zn", 0.5659, 0.1904, 0.8212], ["Si", 0.8004, 0.1652, 0.5948], ["Zn", 0.476, 0.2814, 0.2383], ["O", 0.3111, 0.5694, 0.4369], ["Si", 0.1836, 0.0118, 0.5065], ["O", 0.7791, 0.0513, 0.8423], ["Si", 0.4011, 0.9663, 0.658], ["O", 0.6494, 0.3188, 0.8866], ["O", 0.5961, 0.3943, 0.4022], ["O", 0.8637, 0.2708, 0.8971], ["O", 0.4269, 0.9454, 0.5207], ["O", 0.3372, 0.6011, 0.6462], ["Si", 0.1141, 0.5543, 0.5477], ["O", 0.256, 0.3384, 0.5437], ["O", 0.0379, 0.8192, 0.2798], ["O", 0.0594, 0.4603, 0.4968], ["O", 0.8701, 0.5898, 0.3754], ["O", 0.5417, 0.5998, 0.407], ["Si", 0.9346, 0.6943, 0.4235], ["O", 0.0118, 0.1655, 0.7058], ["O", 0.5686, 0.0249, 0.7909], ["Zn", 0.1559, 0.7583, 0.3138], ["Si", 0.7586, 0.6951, 0.6134], ["O", 0.3863, 0.5939, 0.8262], ["Si", 0.1972, 0.4577, 0.6392], ["O", 0.4518, 0.6404, 0.2655], ["O", 0.3798, 0.6688, 0.3537], ["O", 0.6998, 0.9283, 0.2225], ["O", 0.1559, 0.9079, 0.8917], ["O", 0.7033, 0.6963, 0.2552], ["Zn", 0.1555, 0.9699, 0.7393], ["O", 0.8465, 0.7366, 0.6658], ["Si", 0.9548, 0.4788, 0.461], ["O", 0.0024, 0.7984, 0.7468], ["O", 0.0978, 0.0732, 0.6304], ["Zn", 0.8688, 0.8151, 0.2843], ["O", 0.7695, 0.5522, 0.7393], ["O", 0.8546, 0.2655, 0.7293], ["O", 0.1422, 0.0992, 0.3722], ["Zn", 0.8808, 0.4894, 0.6218], ["Si", 0.6888, 0.9764, 0.4352], ["O", 0.7947, 0.1, 0.6504], ["H", 0.332, 0.0448, 0.2202], ["H", 0.7317, 0.3444, 0.2209], ["H", 0.6854, 0.8364, 0.2218], ["H", 0.1043, 0.913, 0.2736], ["H", 0.1229, 0.4762, 0.9127], ["H", 0.9059, 0.5938, 0.8838], ["H", 0.1084, 0.1974, 0.8924], ["H", 0.116, 0.9644, 0.8956]]}, "definitions": "The barrier for holes is the channel's valence edge less the insulator's, and that for electrons is the insulator's conduction edge less the channel's. By our own rule, the glass's valence edge passes over one filled level for every 20 anions, which in oxides usually puts it 0.2 to 0.7 eV under the highest, and with nitrogen can put it further. Its conduction edge passes over up to as many empty levels that are spread over fewer than ten atoms.", "notes_on_the_results": {"caveats": ["The barriers rest on the dipoles of the film's faces, which the potential and the assumed amount of hydrogen set, and the standard errors leave that out. The potential feels no long-range field, and nothing keeps a film unpolarised. So a stack's barriers are for the film's middle, between faces whose own can differ by up to 1 eV in the stacks that count. An insulator that is grown on a sheet may meet it quite differently, and its screening of the sheet's gap isn't included."]}, "run_times": ["r²SCAN and HSE06 on the channel in our DFT code, 2 runs (3 to 12 atoms): 24 to 45 s each on 16 vCPUs (AMD EPYC, Intel Xeon).", "melt, quench and vibrations of the glass with PET-MAD, 6 runs (122 atoms): 2,697 to 2,878 s each on 4 vCPUs (AMD EPYC).", "r²SCAN relaxation of the glass in our DFT code, 6 runs (122 atoms): 126 to 571 s each on 16 vCPUs (AMD EPYC).", "levels of the glass in our DFT code, once with HSE06 and twice with dielectric-dependent PBE0, 6 runs (122 atoms): 327 to 567 s each on 16 vCPUs (AMD EPYC, Intel Xeon).", "melt and quench of the film with PET-MAD, 16 runs (155 atoms): 1,751 to 3,048 s each on 4 vCPUs (AMD EPYC).", "relaxation of the sheet on the film with PET-MAD and D3, 16 runs (191 atoms): 225 to 1,065 s each on 4 vCPUs (AMD EPYC).", "r²SCAN+rVV10 relaxation of the stack in our DFT code, 16 runs (191 atoms): 89 to 260 s each on 16 vCPUs (AMD EPYC, Intel Xeon)."]}